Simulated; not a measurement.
{"formula": "SrDy2CuO5", "space_group": "Pnma", "property": "refractive index and optical absorption", "method": {"name": "r²SCAN by independent particles, moved to HSE06's gap, without excitons, local fields, phonons or spin–orbit coupling", "program": "our DFT code", "known_error": "We have no test on magnets or with 4f electrons held in the core, and in our tests on 54 other crystals with direct gaps over 1.2 eV, it missed the refractive index measured below the gap by 3% on average."}, "notes": ["The onsets share the error of HSE06's gap. In our tests on nine magnetic oxides of copper, HSE06's gap was always wider than the measured one, by 1.4 eV on average.", "The remaining notes are on the crystal's structure and ground state.", "Dy is calculated as trivalent, with its 4f electrons held in the core, so their moment and levels are left out. Its PAW file is pslibrary's, regenerated with an added f projector that was set by agreement with VASP.", "r²SCAN can choose the wrong magnetic order, or give one to a crystal that really has none."], "caution": "Some of these results are doubtful; see the notes after them.", "values": {"refractive_index_at_long_wavelengths": 1.97, "electronic_permittivity": 3.88, "refractive_index_at_589_nm": 2.01, "refractive_index_at_589_nm_by_polarisation": {"along a": 2.06, "along b": 2.04, "along c": 1.95}, "birefringence_at_long_wavelengths": 0.091, "birefringence_at_589_nm": 0.115, "abbe_number": 28, "onset_of_direct_absorption_at_1_per_μm_eV": 3.85, "onset_above_band_gap_eV": 0.0, "onset_of_direct_absorption_at_10_per_μm_eV": 3.89, "direct_absorption_at_589_nm_per_μm": 0, "efficiency_of_an_ideal_solar_cell_0.5_μm_thick_by_direct_absorption_percent": 0.2}, "structure": {"cell": {"a": 11.986, "b": 5.598, "c": 7.086}, "sites": [["Sr", "4c", 0.0875, 0.25, 0.081], ["Dy", "4c", 0.2127, 0.25, 0.6148], ["Dy", "4c", 0.4264, 0.25, 0.8951], ["Cu", "4c", 0.3373, 0.25, 0.2812], ["O", "4c", 0.4048, 0.25, 0.5732], ["O", "8d", 0.0665, 0.5086, 0.6672], ["O", "8d", 0.224, 0.0069, 0.3493]], "relaxed_in": "r²SCAN", "starting_structure": "a measured one from the Crystallography Open Database"}, "ground_state": {"method": "r²SCAN", "program": "our DFT code", "energy_above_hull_meV_per_atom": 29, "magnetic_order_without_4f_moments": "antiferromagnetic"}, "notes_on_the_results": {"notes": ["Every transition is moved up by 2.20 eV, which makes the least direct gap 3.85 eV, as in HSE06. That is also its band gap.", "The transition across r²SCAN's least direct gap is forbidden or nearly so: its Kane energy 2|p|²/m is under 0.01 eV. No transition at that point up to 3.0 eV higher has a mean Kane energy of 1 eV. But absorption is strong just above that gap, so the transition across the least direct gap doesn't describe the edge.", "The polarisations' onsets lie close together: their spread, from where one reaches 1 per μm to where all do, is 0.07 eV.", "Up to 11 eV, the mean ε₂, smoothed by 0.1 eV, has peaks of 2.9 at 4.0 eV and 0.81 at 5.3 eV.", "The shift exceeds the gap that it corrects, so the strength of the absorption near the edge is uncertain. Where that absorption is strong, the index is uncertain too, even at long wavelengths. In a magnet one shift for all transitions is crude, and those within an ion's own shell, which colour many such crystals, are missing. The 4f electrons of Dy are held in the core, so every transition from or to them is missing, and the real crystal can absorb light below these onsets.", "The order of its spins splits polarisations that the given structure makes alike, so the spread of the onsets is unsure, and the birefringence may owe something to that order.", "The remaining notes are on the crystal's structure and ground state.", "Without a U, the gap in r²SCAN of a compound with moments on an open d shell can be several times too narrow."]}, "run_times": {"this_property": ["Our DFT code, HSE06 single point with band energies (72 atoms, 4 k-points, bands at 6 k-points, spin-polarised): 23 min on 32 vCPUs (AMD EPYC).", "Our DFT code, r²SCAN single point with independent-particle optics (72 atoms, 48 k-points, 650 bands, k·p interpolation between the k-points, spin-polarised): 7.9 min on 16 vCPUs (AMD EPYC).", "Our DFT code, r²SCAN single point with independent-particle optics (72 atoms, 48 k-points, 1 k-point for the optics, 220 empty bands, spin-polarised): 4.1 min on 16 vCPUs (AMD EPYC).", "Together these used 15 vCPU-hours."]}}